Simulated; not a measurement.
{"formula": "Y6ScMg5", "space_group": "Immm", "property": "plasma frequency and Fermi velocity", "method": {"name": "r²SCAN", "program": "The DFT code and BoltzTraP2 26.3.1", "known_error": "In our tests on 28 metals, its plasma frequencies missed the measured ones by 13% in the median and were mostly too high, most of all in the magnets Fe and FeSn, at 1.7 and 2.6 times the measured."}, "notes": ["BoltzTraP2 interpolated the bands from 2002 irreducible k-points. The sums over the Fermi surface are at 300 K, without spin–orbit coupling. The plasma frequency is Drude's, unscreened. All electrons are taken to have one mean free path λ, which isn't calculated. Correlations that make electrons heavier are left out.", "These are the figures of the magnetic order that is given, and can change much with that order."], "caution": "The crystal's structure or ground state is in some doubt; see the notes after the results.", "values": {"plasma_frequency_eV": 2.32, "rms_fermi_velocity_1e5_m_per_s": 2.28, "resistivity_times_mean_free_path_1e-16_ohm_m2": 22.7, "lowest_plasma_frequency_eV": 2.22, "highest_plasma_frequency_eV": 2.47, "resistivity_times_mean_free_path_along_best_axis_1e-16_ohm_m2": 19.7, "resistivity_times_mean_free_path_along_worst_axis_1e-16_ohm_m2": 24.9, "spin_polarisation_of_current_percent": 8}, "structure": {"cell": {"a": 5.395, "b": 7.67, "c": 16.261}, "sites": [["Y", "4g", 0, 0.2523, 0], ["Y", "8l", 0, 0.2494, 0.3325], ["Sc", "2b", 0, 0.5, 0.5], ["Mg", "2c", 0.5, 0.5, 0], ["Mg", "4i", 0, 0, 0.1622], ["Mg", "4j", 0.5, 0, 0.3336]], "relaxed_in": "r²SCAN", "starting_structure": "a calculated one from the Alexandria database"}, "ground_state": {"method": "r²SCAN", "program": "dft", "energy_above_hull_meV_per_atom": 32, "magnetic_order": "ferromagnetic"}, "notes_on_the_results": {"notes": ["The plasma frequency is 2.47 eV along a, 2.25 along c and 2.22 along b, with a root mean square of 2.32.", "The resistivity times λ is 19.7 × 10⁻¹⁶ Ω m² along a, 24.1 along b and 24.9 along c, with a harmonic mean of 22.7.", "The mean plasma frequency is 1.70 eV for the majority spin and 1.57 eV for the minority spin, which add in squares. In these sums the two spins have 0.65 and 0.46 states per eV and atom, with root-mean-square velocities of 2.20 and 2.39 × 10⁵ m/s. With one relaxation time, the current's spin polarisation is 8%, in favour of the majority spin.", "The remaining notes are on the crystal's structure and ground state.", "DFT often gives a metal weak moments that the real one lacks, so this one's may not be real."]}, "run_times": {"this_property": ["r²SCAN single point with band energies, 11 runs (12 atoms, 243 k-points, spin-polarised): from 28 s (bands at 48 k-points) to 70 s (bands at 668 k-points) on 16 vCPUs (AMD EPYC), summing to 10 min.", "BoltzTraP2, band interpolation and Boltzmann transport, 5 runs (12 atoms): from 6 s (19 bands, 290 irreducible k-points) to 27 s (20 bands, 2,002 irreducible k-points) on 4 vCPUs (AMD EPYC), summing to 57 s.", "Together these used 2.8 vCPU-hours."]}}